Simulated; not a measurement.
{"formula": "InZr4S8", "space_group": "R-3m", "property": "plasma frequency and Fermi velocity", "method": {"name": "r²SCAN+rVV10", "program": "The DFT code and BoltzTraP2 26.3.1", "known_error": "In our tests on 28 metals, its plasma frequencies missed the measured ones by 13% in the median and were mostly too high, most of all in the magnets Fe and FeSn, at 1.7 and 2.6 times the measured."}, "notes": ["BoltzTraP2 interpolated the bands from 580 irreducible k-points. The sums over the Fermi surface are at 300 K, without spin–orbit coupling. The plasma frequency is Drude's, unscreened. All electrons are taken to have one mean free path λ, which isn't calculated. Correlations that make electrons heavier are left out."], "values": {"plasma_frequency_eV": 1.97, "rms_fermi_velocity_1e5_m_per_s": 3.54, "resistivity_times_mean_free_path_1e-16_ohm_m2": 46.5, "lowest_plasma_frequency_eV": 0.81, "highest_plasma_frequency_eV": 2.35, "resistivity_times_mean_free_path_along_best_axis_1e-16_ohm_m2": 33.3, "resistivity_times_mean_free_path_along_worst_axis_1e-16_ohm_m2": 220}, "structure": {"cell": {"a": 7.27, "c": 21.219}, "sites": [["In", "3a", 0, 0, 0], ["Zr", "3b", 0, 0, 0.5], ["Zr", "9d", 0.5, 0, 0.5], ["S", "6c", 0, 0, 0.2359], ["S", "18h", 0.1671, 0.8329, 0.5709]], "relaxed_in": "r²SCAN+rVV10", "starting_structure": "a calculated one from the Alexandria database"}, "ground_state": {"method": "r²SCAN+rVV10", "program": "dft", "energy_above_hull_meV_per_atom": 26, "magnetic_order": "none"}, "notes_on_the_results": {"notes": ["The plasma frequency is 2.35 eV in the ab plane and 0.81 along c, with a root mean square of 1.97. On their own k-mesh, these sums have 0.30 states per eV and atom at the Fermi level.", "The resistivity times λ is 33.3 × 10⁻¹⁶ Ω m² in the ab plane and 220 along c, with a harmonic mean of 46.5."]}, "run_times": {"this_property": ["r²SCAN+rVV10 single point with band energies, 7 runs (13 atoms, 196 k-points): from 7 s (bands at 80 k-points) to 36 s (bands at 580 k-points) on 16 vCPUs (AMD EPYC), summing to 2.3 min.", "BoltzTraP2, band interpolation and Boltzmann transport, 4 runs (13 atoms, 4 bands): from 2 s (32 irreducible k-points) to 4 s (580 irreducible k-points) on 4 vCPUs, summing to 10 s.", "Together these used 38 vCPU-minutes."]}}